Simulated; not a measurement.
{"formula": "YMg14Cu", "space_group": "P-6m2", "property": "orbital make-up of the electronic states", "method": {"name": "r²SCAN, with Löwdin's projections of the states", "program": "our DFT code", "known_error": "In our tests on 61 crystals, our DFT code and VASP agreed within 0.05 eV on a centre and 1 point on a share nine times in ten, but another choice of orbitals often changes a share by 10 to 60% of itself, and typically moves a centre by 0.1 eV, or by 0.3 for an early metal's d and 0.7 for a metal's p."}, "notes": ["Our DFT code projects the states on free atoms' orbitals, made orthogonal by Löwdin's method, and our own script averages over energy, so counts and shares are approximate.", "A shell's centre is the mean energy of the middle 80% of its filled states, over all its element's atoms, and its marks are the means around their 10% and 90% points. Its count includes its share of the bonds, so a formally empty shell has one too.", "Energies are from the Fermi level, and states are counted down to −12 eV, or −17 for Y 4d. A shell may have gaps between its marks, so its centre is a mean and needn't be a level. Weight in a distant band can pull a mark far out, and the centre too.", "Densities of states are of both spins, and are converged to about 5%, except beside narrow peaks and in dips. Those at the Fermi level are averaged over about 0.1 eV, so beside a steep edge they take in its tail.", "The d shell of Y is wide enough to take in part of the neighbours' states, so its weight in the filled states and at the Fermi level can be too high."], "caution": "Some of these results are doubtful; see the notes after them.", "values": {"filled_shells": {"Y 4d": {"electrons_per_atom": 3.2, "centre_eV": -1.13, "lower_mark_eV": -3.3, "upper_mark_eV": -0.1}, "Cu 3d": {"electrons_per_atom": 9.9, "centre_eV": -2.71, "lower_mark_eV": -3.1, "upper_mark_eV": -2.2}}, "states_at_the_fermi_level_per_eV_per_atom": 0.44, "mean_states_per_eV_per_atom_in_ranges_from_the_fermi_level": {"−1.5 to 0 eV": 0.46, "−0.3 to 0 eV": 0.44, "0 to 0.3 eV": 0.42, "0 to 1.5 eV": 0.44}, "shares_at_the_fermi_level_percent": {"Y 4d": 30, "Cu 3d": 1, "the rest": 70}, "states_at_the_fermi_level_per_eV_per_atom_of_its_element": {"Y 4d": 2.08, "Cu 3d": 0.057}}, "structure": {"cell": {"a": 6.398, "c": 10.146}, "sites": [["Y", "1a", 0, 0, 0], ["Mg", "2h", "1/3", "2/3", 0.2374], ["Mg", "3j", 0.5072, 0.4928, 0], ["Mg", "3k", 0.4959, 0.5041, 0.5], ["Mg", "6n", 0.838, 0.162, 0.2651], ["Cu", "1b", 0, 0, 0.5]], "relaxed_in": "r²SCAN", "starting_structure": "a calculated one from the Alexandria database"}, "ground_state": {"method": "r²SCAN", "program": "our DFT code", "energy_above_hull_meV_per_atom": 75, "magnetic_order": "none"}, "notes_on_the_results": {"notes": ["Within 1.5 eV of the Fermi level the density of states, per eV and atom and averaged over about 0.1 eV, is highest (0.52) at −0.60 eV. Within 1.5 eV of the Fermi level it is lowest (0.37) at the lower end of that range.", "The rest of the states lies in shells that aren't named, such as most elements' outer s, or in no orbital, as between the atoms. At the Fermi level it is so large that the named shells are a poor description. Most metals' empty p shells aren't projected on, so their neighbours' counts and shares take in part of that weight.", "The remaining notes are on the crystal's structure and ground state.", "Another structure of this formula, one from the Materials Project in space group Amm2, lies 11 meV per atom below the crystal."]}, "run_times": {"this_property": ["Our DFT code, r²SCAN single point with density of states (16 atoms, 196 k-points, 1,008-point k-mesh for the density of states): 51 s on 16 vCPUs (Intel Xeon)."]}}